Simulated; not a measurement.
{"formula": "U3PuN4", "space_group": "Cmmm", "property": "relaxed structure and formation energy", "method": {"name": "r²SCAN", "program": "dft", "known_error": "On compounds of Pa to Cm in our tests, with or without rVV10, it missed over 50 measured formation enthalpies by 0.07 to 0.08 eV per atom and 147 volumes by 2.2% on average."}, "notes": ["A learned potential took the relaxation's first steps, and DFT finished it. No distortion of lower symmetry was looked for, except any that an order of spins or orbitals brings, so the crystal may be unstable against one.", "The values with spin–orbit coupling rest on a further run, with no atom moved and the spins started along c. All the others leave it out. With Pa to Cm we haven't tested the coupling's effect on the formation energy against measurement, and it can differ much between functionals and between programs.", "The hull is built from a list of measured and predicted phases of these elements, in the same method. Most of those were relaxed by a learned potential and then loosely by DFT, which in a few left the potential's cell as it was.", "In our tests the cohesive energies of Th to Cm missed by up to 1 eV per atom.", "The density takes Pu's mass number as 244.", "The states at the Fermi level are averaged over about 0.1 eV.", "A label such as U1 counts that element's sites, in the structure's order.", "Our list of phases has no other structure of this formula, so none was compared.", "A partly filled 5f shell has several states in r²SCAN, and a calculation can end in one that is up to 0.1 eV per atom above the lowest, with another gap and another ranking of the magnetic orders. In our tests, r²SCAN's volumes for metals with moments on uranium, plutonium or americium ran from 6% too small to 15% too large. In our tests against measurement, r²SCAN bound U₂N₃ too strongly, by 0.12 to 0.15 eV per atom, though it had UN's formation energy right.", "The moments on uranium and plutonium are the spins alone, without the orbital moment, which opposes the spin and is usually as large or larger. The real moments on uranium and plutonium, and their order, may be quite different, and in many such metals they vanish. With five 5f electrons plutonium's real moment is about 1 μB at most, and with six it is zero, so a larger spin here doesn't mean a larger real moment.", "Uranium and plutonium have no stable isotopes, so this crystal is radioactive.", "r²SCAN can give a metal moments that are too large, or that the real one lacks, and can choose the wrong order."], "caution": "Some of these results are doubtful; see the notes after them.", "values": {"formation_energy_eV_per_atom": -1.535, "energy_above_hull_meV_per_atom": 8, "cohesive_energy_eV_per_atom": 6.38, "band_gap_eV": 0.0, "states_at_fermi_level_per_eV_per_atom": 0.64, "unenhanced_sommerfeld_coefficient_mJ_per_K2_per_mol_of_atoms": 1.5, "density_g_per_cm3": 14.14, "volume_Å3_per_atom": 14.89, "magnetic_order": "ferrimagnetic", "kind_of_order_is_decided_in_this_method": true, "net_moment_μB_per_formula_unit": 3.45, "formation_energy_with_spin_orbit_eV_per_atom": -1.577, "band_gap_with_spin_orbit_eV": 0.0, "states_at_fermi_level_with_spin_orbit_per_eV_per_atom": 0.8, "dimensions_of_bonding": 3, "is_polar": false, "nearest_neighbours_Å": {"U–N": 2.4, "Pu–N": 2.51}, "neighbours": {"U1": "6 N (4 at 2.40 and 2 at 2.41 Å), 10 U (2 at 3.44 and 8 at 3.48 Å) and 2 Pu at 3.52 Å [UN₆ octahedron]", "U2": "6 N at 2.46 Å, 8 U (2 at 3.44, 4 at 3.48 and 2 at 3.52 Å) and 4 Pu at 3.48 Å [UN₆ octahedron]", "Pu": "6 N (2 at 2.51 and 4 at 2.52 Å), 2 Pu at 3.44 Å and 10 U (8 at 3.48 and 2 at 3.52 Å) [PuN₆ octahedron, angles 86 to 94°]", "N1": "4 U (2 at 2.40 and 2 at 2.46 Å) and 2 Pu at 2.52 Å", "N2": "5 U (1 at 2.41 and 4 at 2.46 Å) and 1 Pu at 2.51 Å"}, "lowest_mixture_of_other_formulas": [{"formula": "UN", "space_group": "R-3m", "share_of_atoms": 0.5, "formation_energy_eV_per_atom": -1.516, "structure_is_from": "the Materials Project"}, {"formula": "UPuN2", "space_group": "R-3m", "share_of_atoms": 0.5, "formation_energy_eV_per_atom": -1.571, "structure_is_from": "the Materials Project"}], "energy_above_that_mixture_meV_per_atom": 8}, "structure": {"cell": {"a": 7.037, "b": 9.838, "c": 3.441}, "sites": [["U", "2a", 0, 0, 0], ["U", "4f", 0.25, 0.25, 0.5], ["Pu", "2b", 0.5, 0, 0], ["N", "4h", 0.238, 0, 0.5], ["N", "4i", 0, 0.245, 0]], "relaxed_in": "r²SCAN", "before_relaxation": {"source": "a calculated one from the Alexandria database", "space_group": "Cmmm", "cell": {"a": 6.881, "b": 9.743, "c": 3.45}, "sites": [["U", "2a", 0, 0, 0], ["U", "4f", 0.25, 0.25, 0.5], ["Pu", "2b", 0.5, 0, 0], ["N", "4h", 0.2424, 0, 0.5], ["N", "4i", 0, 0.2464, 0]]}}, "notes_on_the_results": {"notes": ["Through its 6 N, U1 shares edges with 10 U and 2 Pu, and corners with 6 Pu. Through its 6 N, U2 shares edges with 8 U and 4 Pu, and corners with 6 U (U–N–U 176 to 178°). Through its 6 N, Pu shares edges with 10 U and 2 Pu, and corners with 6 U.", "The formation energy is relative to α-U, distorted δ-Pu (not its usual form, antiferromagnetic in r²SCAN, unlike the real metal) and N₂ molecules.", "In its magnetic order, a distortion strains the crystal by up to 1.7%, which is averaged out in the structure that is given.", "DFT can miss strong correlation in the 5f bands of uranium and plutonium, so the real states at the Fermi level may be quite different.", "Spin–orbit coupling's change in the states at the Fermi level is so large that it may come from a sharp peak in the density of states, and is then unreliable."]}, "run_times": {"relaxation_and_ground_state": ["The learned potential PET-OMat, first guess at the structure, which DFT may not use (8 atoms): 8 s on 4 vCPUs (AMD EPYC).", "r²SCAN single point, 5 runs (8 atoms, spin-polarised): from 67 s (105 k-points) to 2.2 min (384 k-points, light settings) on 4 vCPUs (Intel Xeon), summing to 8.2 min.", "r²SCAN single point, 18 runs (spin-polarised): from 28 s to 2.0 min (both of those: 8 atoms, 384 k-points, light settings) on 16 vCPUs (Intel Xeon), summing to 18 min.", "r²SCAN relaxation, 4 runs (spin-polarised): from 2.3 min (8 atoms, 324 k-points, 7 steps) to 6.1 min (16 atoms, 192 k-points, 7 steps) on 16 vCPUs (Intel Xeon), summing to 15 min.", "r²SCAN single point with band energies (8 atoms, 686 k-points, bands at 514 k-points, spin-polarised): 1.8 min on 16 vCPUs (Intel Xeon).", "r²SCAN single point with density of states (8 atoms, 150 k-points, 1,200-point k-mesh for the density of states, spin-polarised): 63 s on 16 vCPUs (Intel Xeon).", "r²SCAN+SOC single point with density of states (8 atoms, 150 k-points, 1,200-point k-mesh for the density of states): 4.8 min on 16 vCPUs (Intel Xeon).", "Together these used 12 vCPU-hours."]}}